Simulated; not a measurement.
{"subject": "A step of wet etching: the Si–Si bond of Si(OH)₂–Si on an edge of a ten-atom cage cut from silicon and capped with H, as on a (100) face, attacked in water by F⁻, with 3 further water molecules", "context": "The cluster is a free molecule that stands for one site of silicon, with no lattice to hold it. The etchant is met in ammonium fluoride and buffered HF. Clusters and etchants are crossed systematically, so this needn't be a workable etch, and one step's rate isn't a film's etch rate.", "cluster_smiles": "O[Si:1]1(O)[SiH]2[SiH2][SiH]3[SiH2][SiH]([SiH2]2)[SiH2][SiH:2]1[SiH2]3", "etchant_smiles": "[F-:3]", "numbered_atoms": "1 is the centre, 2 leaves it, and 3 or an atom like it attacks. Protons on N, O, S and halogens are free to move, so the names are of the starting forms.", "total_charge": -1, "method": {"search": "A learned potential (OrbMol-v2), with a correction for the solvent that we fitted to DFT, searched at random for the complexes, intermediates and saddles, with protons passing directly or by way of the other molecules. It kept only paths on which the named etchant breaks the named bond, though a water may bind the centre too, and which leave the cluster's other bonds whole. So an attack by another of the molecules, on another bond or on a capping group may be faster. Most of that search ran on a quicker network that we taught to copy the potential, which then refined the lowest. All structures are closed shells, so no path by way of radicals, or of the solid's own electrons and holes, was searched.", "structures_and_vibrations": "B3LYP-D4 in PySCF, in a C-PCM continuum of water with SMD's radii (but at least 2 Å for metals), then converged the lowest candidates, followed each saddle downhill to both its ends by relaxations in short steps, and gave the vibrations, by differences of its forces. Its basis is def2-SVP on H to F, and def2-TZVP on heavier atoms without the main groups' f functions, with diffuse functions on N, chalcogens and halogens. Every structure, vibration and energy here is from DFT or beyond. ", "energies": "Final energies are single points by PySCF, in the def2-TZVPD basis with density fitting, in SMD's continuum of water at 25 °C, with SMD18's radii for Br and I and at least 2 Å for each metal. Elements past Kr have def2's scalar-relativistic core potentials, and there is no other relativity, no spin–orbit coupling and no counterpoise correction. The second continuum is C-PCM, with 1.2 times the van der Waals radii (1.32 Å for H, and at least 2.4 Å for metals) and no surface tensions. The values in a vacuum are on the same structures. There most ions with two or more negative charges don't bind their last electrons, which only the basis holds in. CCSD(T) is a composite estimate of its basis limit in a vacuum, with ωB97M-V's solvation energy added: Hartree–Fock in quadruple zeta, MP2's correlation extrapolated from triple and quadruple zeta (both by PySCF), and Psi4's DLPNO-CCSD(T) less its local MP2 in triple zeta, with its normal cut-offs, but for a tight one on pairs and looser ones on triples. The bases are jun-cc-pV(n+d)Z for H, B to F and Al to Cl, cc-pwCVnZ for the d block, and aug-cc-pwCVnZ less its highest diffuse shell for the heavier p block, with core potentials from Cu on. The d block's outer cores and the heavier p block's d shells are correlated, and other cores are frozen. On 14 small reactions of ours, the local approximation was 0.014 eV (0.6% of their mean size) from canonical CCSD(T) on average, and at most 0.04 eV (3%), and bound every complex a little too weakly.", "charges_and_bond_orders": "Charges, Wiberg's bond orders (both in intrinsic atomic orbitals) and frontier levels are ωB97M-V's in SMD. Atoms are numbered by their lines in that point's own structure, and angles are in degrees.", "free_energies": "A free energy adds to each method's energy the zero-point and thermal terms of a rigid rotor and harmonic oscillator, with Grimme's free-rotor entropy for soft modes, at 1 mol/L. Each state is the lowest arrangement that was found for it, with no symmetry number or entropy of conformers, so values are for one bond. Changes of conformer and of hydrogen bonds, the moves of protons away from an intermediate's centre or within the reactants' and products' complexes, and a metal's uptake of water are all taken to be fast.", "barriers_and_rates": "The barrier is the largest rise in free energy along the path, from the separate reactants, their complex, or any intermediate that is reached before that rise's top. B3LYP-D4, with estimated thermal terms, judges which minima off the path are so reached. But where such a minimum seemed deep enough to raise the barrier, and its way in lay within about 30 kJ/mol of that top, ωB97M-V at 25 °C settles it for all methods. Every method's barrier is along the path that is lowest by ωB97M-V, which needn't be its own lowest. Rates are Eyring's, with no tunnelling or recrossing. The continuum is that of pure water at 25 °C at every temperature, which is a rough stand-in for a hot or concentrated bath, and its own entropy is counted in the energy. Bringing molecules together costs a gas's entropy here, so a barrier from the separate reactants probably grows too fast with temperature, by roughly 15 kJ/mol in 100 K, and these rates give no reliable activation energy."}, "known_errors": "These calculations missed their check against measurements, in every method. On 31 measured rates of molecules in water, ωB97M-V's barriers are 13 kJ/mol (17%) off on average, which is over a hundredfold in rate. It orders 49 of 53 clearly different pairs of molecules' rates rightly, but its differences are about as far off as the measured ones are large. Against 19 etch rates of Si, Ge and their compounds, each taken as one site's barrier, it's 27 kJ/mol (30%) off, and orders only 16 of 21 clear pairs rightly, so it doesn't predict selectivities. Its 22 activation energies are 30 kJ/mol (51%) too low on average. No molecule tested an oxidation, fluoride's attack on Si, or any bond of Si or Ge but Si–O, and nothing tested HfO₂, ZrO₂, a low-k film or any III–V compound but AlN. For Si–Si and Si–H bonds, ωB97M-V's barriers are 4 kJ/mol (5%) off on average against five etch rates of silicon, in baths with no oxidant. In our own tests, three new searches in place of the one, with an earlier and less thorough way of following them up, moved 102 barriers by 4 kJ/mol (6%) on average, 13 of them by over 10, and by at most 26. Converging and vibrating the structures again in a triple-zeta basis on every atom moved 21 smaller cases' barriers by 1.2 kJ/mol (1.4%) on average, and by at most 4. The forces leave out the grid's response. Adding it, on a finer grid, moved 34 structures' free energies by 0.3 kJ/mol on average (0.4% of a typical barrier), and by at most 3.", "separate_reactants": {"about": "The zero of every level is the cluster alone at 1 mol/L, and the etchant together with its waters at 1 mol/L, each in the continuum.", "cluster": {"centre": "Si2", "centre's_charge": 1.12, "centre's_neighbours": [{"atoms": "Si2–Si11", "group": "SiH(Si)(Si), which leaves", "length_ang": 2.355, "bond_order": 0.9, "charge": -0.06}, {"atoms": "Si2–O1", "group": "OH", "length_ang": 1.664, "bond_order": 0.76, "charge": -0.9, "hydrogen_bonds_accepted": 0, "angle_from_the_leaving_atom": 111}, {"atoms": "Si2–O3", "group": "OH", "length_ang": 1.664, "bond_order": 0.76, "charge": -0.9, "hydrogen_bonds_accepted": 0, "angle_from_the_leaving_atom": 110}, {"atoms": "Si2–Si4", "group": "SiH(Si)(Si)", "length_ang": 2.343, "bond_order": 0.94, "charge": -0.01, "angle_from_the_leaving_atom": 112}], "highest_filled_eV": -8.979, "lowest_empty_eV": 0.361}, "etchant_with_its_waters": {"molecules": "F⁻ + 3 H₂O", "highest_filled_eV": -11.043, "imaginary_modes_counted_as_real_per_cm": ["44i"]}}, "mechanism": "associative: the centre takes a new group, and the bond breaks afterwards", "lowest_path_found": [{"point": "the reactants' complex", "molecules": "Si₁₀H₁₆O₂ + F⁻ + 3 H₂O", "free_energy_at_25_C_kJ_per_mol": {"ωB97M-V": 12.5, "PBE0-D3(BJ)": 7.5, "r²SCAN-D4": 3.9, "LC-ωPBE-D3(BJ)": 15.2, "ωB97M-V in C-PCM": 9.9}, "energy_without_thermal_terms_by_ωB97M-V_kJ_per_mol": -62.0, "centre": "Si2", "centre's_charge": 1.13, "centre's_neighbours": [{"atoms": "Si2–Si11", "group": "SiH(Si)(Si), which leaves", "length_ang": 2.363, "bond_order": 0.89, "charge": -0.08}, {"atoms": "Si2–O1", "group": "OH", "length_ang": 1.646, "bond_order": 0.8, "charge": -0.94, "hydrogen_bonds_accepted": 0, "angle_from_the_leaving_atom": 111}, {"atoms": "Si2–O3", "group": "OH", "length_ang": 1.656, "bond_order": 0.77, "charge": -0.93, "hydrogen_bonds_accepted": 0, "angle_from_the_leaving_atom": 109}, {"atoms": "Si2–Si4", "group": "SiH(Si)(Si)", "length_ang": 2.349, "bond_order": 0.93, "charge": -0.02, "angle_from_the_leaving_atom": 111}]}, {"point": "saddle 1", "what": "Between the two ends of its descents, Si2–F13 forms.", "unstable_mode_per_cm": "142i", "that_mode_mostly_changes": ["Si2–F13"], "free_energy_at_25_C_kJ_per_mol": {"ωB97M-V": 33.2, "PBE0-D3(BJ)": 41.2, "r²SCAN-D4": 31.8, "LC-ωPBE-D3(BJ)": 45.2, "ωB97M-V in C-PCM": 32.6}, "energy_without_thermal_terms_by_ωB97M-V_kJ_per_mol": -41.9, "centre": "Si2", "centre's_charge": 1.2, "centre's_neighbours": [{"atoms": "Si2–Si11", "group": "SiH(Si)(Si), which leaves", "length_ang": 2.397, "bond_order": 0.83, "charge": -0.06}, {"atoms": "Si2–O1", "group": "OH", "length_ang": 1.675, "bond_order": 0.73, "charge": -0.9, "hydrogen_bonds_accepted": 0, "angle_from_the_leaving_atom": 95}, {"atoms": "Si2–O3", "group": "OH", "length_ang": 1.676, "bond_order": 0.73, "charge": -0.9, "hydrogen_bonds_accepted": 0, "angle_from_the_leaving_atom": 95}, {"atoms": "Si2–Si4", "group": "SiH(Si)(Si)", "length_ang": 2.359, "bond_order": 0.87, "charge": -0.05, "angle_from_the_leaving_atom": 104}, {"atoms": "Si2–F13", "group": "F", "length_ang": 2.169, "bond_order": 0.21, "charge": -0.66, "hydrogen_bonds_accepted": 2, "angle_from_the_leaving_atom": 173}]}, {"point": "intermediate 1", "what": "an adduct", "molecules": "Si₁₀H₁₆O₂F⁻ + 3 H₂O", "free_energy_at_25_C_kJ_per_mol": {"ωB97M-V": 21.8, "PBE0-D3(BJ)": 30.2, "r²SCAN-D4": 20.2, "LC-ωPBE-D3(BJ)": 38.7, "ωB97M-V in C-PCM": 17.0}, "energy_without_thermal_terms_by_ωB97M-V_kJ_per_mol": -60.3, "centre": "Si2", "centre's_charge": 1.27, "centre's_neighbours": [{"atoms": "Si2–Si11", "group": "SiH(Si)(Si), which leaves", "length_ang": 2.457, "bond_order": 0.75, "charge": -0.11}, {"atoms": "Si2–O1", "group": "OH", "length_ang": 1.704, "bond_order": 0.68, "charge": -0.88, "hydrogen_bonds_accepted": 1, "angle_from_the_leaving_atom": 88}, {"atoms": "Si2–O3", "group": "OH", "length_ang": 1.707, "bond_order": 0.67, "charge": -0.87, "hydrogen_bonds_accepted": 1, "angle_from_the_leaving_atom": 88}, {"atoms": "Si2–Si4", "group": "SiH(Si)(Si)", "length_ang": 2.371, "bond_order": 0.86, "charge": -0.04, "angle_from_the_leaving_atom": 100}, {"atoms": "Si2–F13", "group": "F", "length_ang": 1.803, "bond_order": 0.41, "charge": -0.64, "hydrogen_bonds_accepted": 1, "angle_from_the_leaving_atom": 172}]}, {"point": "saddle 2", "what": "Between the two ends of its descents, Si2–Si11 breaks.", "unstable_mode_per_cm": "65i", "that_mode_mostly_changes": ["Si2–Si11"], "free_energy_at_25_C_kJ_per_mol": {"ωB97M-V": 26.3, "PBE0-D3(BJ)": 33.1, "r²SCAN-D4": 25.5, "LC-ωPBE-D3(BJ)": 53.5, "ωB97M-V in C-PCM": 15.6}, "energy_without_thermal_terms_by_ωB97M-V_kJ_per_mol": -47.9, "centre": "Si2", "centre's_charge": 1.5, "centre's_neighbours": [{"atoms": "Si2–Si11", "group": "SiH(Si)(Si), which leaves", "length_ang": 3.018, "bond_order": 0.32, "charge": -0.36}, {"atoms": "Si2–O1", "group": "OH", "length_ang": 1.667, "bond_order": 0.73, "charge": -0.9, "hydrogen_bonds_accepted": 0, "angle_from_the_leaving_atom": 84}, {"atoms": "Si2–O3", "group": "OH", "length_ang": 1.657, "bond_order": 0.72, "charge": -0.9, "hydrogen_bonds_accepted": 1, "angle_from_the_leaving_atom": 82}, {"atoms": "Si2–Si4", "group": "SiH(Si)(Si)", "length_ang": 2.336, "bond_order": 0.89, "charge": -0.05, "angle_from_the_leaving_atom": 86}, {"atoms": "Si2–F13", "group": "F", "length_ang": 1.678, "bond_order": 0.53, "charge": -0.63, "hydrogen_bonds_accepted": 0, "angle_from_the_leaving_atom": 176}]}, {"point": "intermediate 2", "what": "an intermediate with the bond broken and a new group on the centre", "molecules": "Si₁₀H₁₆O₂F⁻ + 3 H₂O", "free_energy_at_25_C_kJ_per_mol": {"ωB97M-V": 5.8, "PBE0-D3(BJ)": 11.2, "r²SCAN-D4": 0.9, "LC-ωPBE-D3(BJ)": 37.4, "ωB97M-V in C-PCM": -3.7}, "energy_without_thermal_terms_by_ωB97M-V_kJ_per_mol": -64.5, "centre": "Si2", "centre's_charge": 1.62, "centre's_neighbours": [{"atoms": "Si2–Si11", "group": "SiH(Si)(Si), which leaves", "length_ang": 4.295, "bond_order": 0, "charge": -0.39}, {"atoms": "Si2–O1", "group": "OH", "length_ang": 1.635, "bond_order": 0.77, "charge": -0.9, "hydrogen_bonds_accepted": 1, "angle_from_the_leaving_atom": 40}, {"atoms": "Si2–O3", "group": "OH", "length_ang": 1.629, "bond_order": 0.79, "charge": -0.94, "hydrogen_bonds_accepted": 0, "angle_from_the_leaving_atom": 131}, {"atoms": "Si2–Si4", "group": "SiH(Si)(Si)", "length_ang": 2.337, "bond_order": 0.89, "charge": -0.1, "angle_from_the_leaving_atom": 76}, {"atoms": "Si2–F13", "group": "F", "length_ang": 1.631, "bond_order": 0.6, "charge": -0.6, "hydrogen_bonds_accepted": 0, "angle_from_the_leaving_atom": 121}], "imaginary_modes_counted_as_real_per_cm": ["16i"]}, {"point": "saddle 3", "what": "Between the two ends of its descents, H18 moves from O3 to Si11.", "unstable_mode_per_cm": "1216i", "that_mode_mostly_changes": ["O3–H18", "Si11–H18"], "free_energy_at_25_C_kJ_per_mol": {"ωB97M-V": 21.6, "PBE0-D3(BJ)": 21.9, "r²SCAN-D4": 2.6, "LC-ωPBE-D3(BJ)": 44.8, "ωB97M-V in C-PCM": 14.0}, "energy_without_thermal_terms_by_ωB97M-V_kJ_per_mol": -41.2, "centre": "Si2", "centre's_charge": 1.61, "centre's_neighbours": [{"atoms": "Si2–Si11", "group": "SiH(Si)(Si), which leaves", "length_ang": 4.163, "bond_order": 0, "charge": -0.19}, {"atoms": "Si2–O1", "group": "OH", "length_ang": 1.642, "bond_order": 0.75, "charge": -0.95, "hydrogen_bonds_accepted": 0, "angle_from_the_leaving_atom": 112}, {"atoms": "Si2–O3", "group": "OH", "length_ang": 1.605, "bond_order": 0.88, "charge": -0.99, "hydrogen_bonds_accepted": 1, "angle_from_the_leaving_atom": 40}, {"atoms": "Si2–Si4", "group": "SiH(Si)(Si)", "length_ang": 2.346, "bond_order": 0.86, "charge": -0.1, "angle_from_the_leaving_atom": 81}, {"atoms": "Si2–F13", "group": "F", "length_ang": 1.639, "bond_order": 0.59, "charge": -0.6, "hydrogen_bonds_accepted": 0, "angle_from_the_leaving_atom": 141}], "other_changing_bonds": [{"atoms": "O3–H18", "length_ang": 1.279, "bond_order": 0.35}, {"atoms": "Si11–H18", "length_ang": 1.821, "bond_order": 0.57}]}, {"point": "the products' complex", "molecules": "Si₁₀H₁₆O₂F⁻ + 3 H₂O", "free_energy_at_25_C_kJ_per_mol": {"ωB97M-V": -60.7, "PBE0-D3(BJ)": -39.6, "r²SCAN-D4": -60.8, "LC-ωPBE-D3(BJ)": -38.5, "ωB97M-V in C-PCM": -63.6}, "energy_without_thermal_terms_by_ωB97M-V_kJ_per_mol": -129.0, "centre": "Si2", "centre's_charge": 1.58, "centre's_neighbours": [{"atoms": "Si2–Si11", "group": "SiH₂(Si)(Si), which leaves", "length_ang": 4.209, "bond_order": 0, "charge": 0.21}, {"atoms": "Si2–O1", "group": "O", "length_ang": 1.582, "bond_order": 1.0, "charge": -1.07, "hydrogen_bonds_accepted": 2}, {"atoms": "Si2–O3", "group": "OH", "length_ang": 1.647, "bond_order": 0.75, "charge": -0.94, "hydrogen_bonds_accepted": 0}, {"atoms": "Si2–Si4", "group": "SiH(Si)(Si)", "length_ang": 2.356, "bond_order": 0.85, "charge": -0.1}, {"atoms": "Si2–F13", "group": "F", "length_ang": 1.654, "bond_order": 0.56, "charge": -0.61, "hydrogen_bonds_accepted": 0}]}], "barrier": {"at_25_C_kJ_per_mol": {"ωB97M-V": 33.2, "PBE0-D3(BJ)": 41.2, "r²SCAN-D4": 31.8, "LC-ωPBE-D3(BJ)": 53.5, "ωB97M-V in C-PCM": 32.6}, "range_over_the_methods_kJ_per_mol": 21.7, "that_range_as_percent_of_ωB97M-V's_barrier": 65, "by_ωB97M-V_it_runs": "from the separate reactants to saddle 1", "its_parts_by_ωB97M-V_kJ_per_mol": {"energy_in_a_vacuum": -151.5, "the_continuum": 109.6, "zero_point_energy": 13.8, "thermal_enthalpy": -3.4, "minus_T_times_entropy": 64.7}, "the_same_rise_by_the_structures'_B3LYP-D4_kJ_per_mol": 53.3}, "rates": [{"celsius": 25, "barrier_by_ωB97M-V_kJ_per_mol": 33.2, "log10_of_the_rate_per_second_with_1_mol_per_L_of_etchant": {"ωB97M-V": 7.0, "PBE0-D3(BJ)": 5.6, "r²SCAN-D4": 7.2, "LC-ωPBE-D3(BJ)": 3.4, "ωB97M-V in C-PCM": 7.1}, "log10_of_the_dilute_rate_constant_from_the_separate_reactants_by_ωB97M-V_L_per_mol_s": 7.0}, {"celsius": 80, "barrier_by_ωB97M-V_kJ_per_mol": 44.9, "log10_of_the_rate_per_second_with_1_mol_per_L_of_etchant": {"ωB97M-V": 6.2, "PBE0-D3(BJ)": 5.0, "r²SCAN-D4": 6.4, "LC-ωPBE-D3(BJ)": 3.2, "ωB97M-V in C-PCM": 6.3}}], "net_reaction": {"about": "That bond's reaction with the neutral reagent, between separate molecules in the continuum with no explicit water, each at 1 mol/L but for water, which is pure. Against eight measured equilibria, ωB97M-V's net reactions are 28 kJ/mol (109%) too favourable for the four in which HF replaces a borate's OH, and 6 (47%) off on average for the rest. Against the NBS tables (Wagman et al., J. Phys. Chem. Ref. Data 11, Suppl. 2, 1982), ωB97M-V in SMD hydrates a lone HF 14 kJ/mol (43%) too weakly, and a water 4 kJ/mol (16%) too strongly, which by itself makes the side with HF too high.", "smiles": "F + O[Si]1(O)[SiH]2[SiH2][SiH]3[SiH2][SiH]([SiH2]2)[SiH2][SiH]1[SiH2]3 >> O[Si](O)(F)[SiH]1[SiH2][SiH]2[SiH2][SiH2][SiH2][SiH]([SiH2]2)[SiH2]1", "free_energy_at_25_C_kJ_per_mol": {"ωB97M-V": -111.2, "PBE0-D3(BJ)": -87.9, "r²SCAN-D4": -109.1, "LC-ωPBE-D3(BJ)": -92.9, "CCSD(T)": -101.7, "ωB97M-V in C-PCM": -108.2}, "energy_without_thermal_terms_by_ωB97M-V_kJ_per_mol": -145.4}, "starts_in_the_search": 9708, "series": ["A bond on an edge of a ten-atom cage cut from silicon and capped with H, as on a (100) face, in which what changes is the centre's groups", "Si–Si bonds of a centre with OH in cages cut from silicon, in which what changes is the site", "M(OH)₂–M′ in a ten-atom cage, as on a (100) face, in which what changes is the elements", "Si(OH)₂–Si on an edge of a ten-atom cage cut from silicon and capped with H, as on a (100) face with each etchant"], "structures_ang": {"the separate cluster": ["O 3.555 0.359 -0.351", "Si 2.045 0.842 -0.855", "O 2.138 2.064 -1.981", "Si 0.986 1.760 1.022", "Si -1.147 2.486 0.368", "Si -2.376 0.683 -0.498", "Si -2.572 -0.973 1.155", "Si -0.442 -1.725 1.794", "Si 0.789 0.082 2.650", "Si 0.649 -2.627 -0.079", "Si 0.848 -0.983 -1.741", "Si -1.282 -0.225 -2.367", "H 4.084 -0.214 -0.927", "H 2.368 1.843 -2.897", "H 1.786 2.905 1.550", "H -1.023 3.558 -0.659", "H -1.868 3.056 1.539", "H -3.735 1.155 -0.897", "H -3.371 -2.116 0.630", "H -3.288 -0.421 2.339", "H -0.577 -2.775 2.846", "H 0.098 0.624 3.853", "H 2.142 -0.377 3.068", "H -0.129 -3.788 -0.594", "H 2.000 -3.118 0.308", "H 1.570 -1.532 -2.928", "H -2.090 -1.351 -2.914", "H -1.156 0.807 -3.433"], "the reactants' complex": ["O -2.633 0.633 0.503", "Si -1.482 -0.487 0.141", "O -1.808 -1.978 0.782", "Si -1.472 -0.778 -2.190", "Si -0.811 1.201 -3.261", "Si 1.330 1.825 -2.529", "Si 2.853 0.104 -3.009", "Si 2.203 -1.868 -1.914", "Si 0.071 -2.475 -2.687", "Si 2.176 -1.479 0.401", "Si 0.640 0.221 0.901", "Si 1.291 2.181 -0.211", "F -2.613 1.532 2.850", "O -1.042 3.620 2.834", "O -0.897 -2.407 3.255", "O -1.548 -0.112 4.519", "H -2.645 1.003 1.448", "H -1.477 -2.167 1.704", "H -2.828 -1.179 -2.670", "H -0.793 1.005 -4.738", "H -1.780 2.293 -2.963", "H 1.755 3.077 -3.224", "H 4.217 0.506 -2.565", "H 2.905 -0.128 -4.480", "H 3.177 -2.954 -2.233", "H 0.138 -2.708 -4.157", "H -0.357 -3.751 -2.048", "H 3.551 -1.111 0.845", "H 1.794 -2.729 1.118", "H 0.637 0.470 2.372", "H 2.641 2.618 0.247", "H 0.338 3.286 0.101", "H -0.678 3.667 1.938", "H -1.636 2.822 2.823", "H 0.072 -2.455 3.241", "H -1.111 -1.569 3.747", "H -1.985 0.526 3.882", "H -2.195 -0.254 5.226"], "saddle 1": ["O -1.937 -2.231 -0.300", "Si -1.351 -0.735 -0.775", "O -2.141 0.106 -1.991", "Si -0.166 0.533 0.822", "Si 1.383 -0.804 1.975", "Si 3.010 -1.677 0.532", "Si 4.141 0.106 -0.492", "Si 2.628 1.419 -1.716", "Si 1.012 2.263 -0.243", "Si 1.565 0.070 -3.312", "Si 0.352 -1.613 -2.216", "Si 1.926 -2.953 -1.109", "F -3.068 -0.057 0.363", "O -3.320 -0.638 2.923", "O -3.559 2.530 0.566", "O -3.776 2.129 3.367", "H -2.691 -2.163 0.307", "H -2.932 0.571 -1.675", "H -1.018 1.178 1.861", "H 2.045 0.007 3.038", "H 0.672 -1.923 2.660", "H 3.982 -2.510 1.300", "H 5.201 -0.421 -1.398", "H 4.816 0.940 0.543", "H 3.361 2.543 -2.370", "H 1.677 3.123 0.779", "H 0.058 3.133 -0.991", "H 2.591 -0.498 -4.234", "H 0.659 0.919 -4.139", "H -0.266 -2.465 -3.284", "H 1.262 -4.117 -0.455", "H 2.940 -3.505 -2.054", "H -3.198 -0.461 1.955", "H -2.447 -0.917 3.236", "H -3.350 1.569 0.450", "H -2.746 2.994 0.314", "H -3.700 2.393 2.424", "H -3.612 1.161 3.339"], "intermediate 1": ["O -0.558 0.185 -2.464", "Si -0.352 1.012 -0.989", "O 0.943 2.098 -0.747", "Si -2.019 0.858 0.691", "Si -3.079 -1.238 0.735", "Si -1.595 -2.947 1.340", "Si -0.748 -2.481 3.478", "Si 0.391 -0.429 3.453", "Si -1.125 1.246 2.829", "Si 2.097 -0.518 1.848", "Si 1.135 -0.807 -0.272", "Si 0.166 -2.943 -0.206", "F -1.282 2.385 -1.697", "O -0.076 3.293 -4.074", "O 1.584 0.963 -4.198", "O 3.288 1.848 -2.162", "H -1.214 0.596 -3.050", "H 0.708 3.023 -0.924", "H -3.115 1.864 0.519", "H -3.661 -1.541 -0.605", "H -4.217 -1.200 1.700", "H -2.308 -4.260 1.361", "H 0.178 -3.570 3.904", "H -1.861 -2.437 4.470", "H 0.929 -0.145 4.818", "H -0.439 2.571 2.857", "H -2.228 1.312 3.832", "H 3.046 -1.610 2.219", "H 2.874 0.756 1.916", "H 2.302 -0.952 -1.207", "H 1.141 -4.010 0.170", "H -0.382 -3.326 -1.541", "H 0.538 2.536 -4.200", "H -0.557 3.064 -3.255", "H 0.909 0.527 -3.637", "H 2.281 1.231 -3.557", "H 3.812 1.128 -1.781", "H 2.496 1.920 -1.576"], "saddle 2": ["O -1.553 2.341 1.759", "Si -0.232 1.324 1.724", "O 1.116 1.865 0.926", "Si -0.487 -0.972 2.065", "Si -2.701 -1.709 1.789", "Si -3.313 -2.189 -0.422", "Si -1.741 -3.683 -1.315", "Si 0.363 -2.649 -1.403", "Si 1.050 -2.219 0.796", "Si 0.187 -0.575 -2.476", "Si -1.144 0.789 -1.102", "Si -3.242 -0.157 -1.587", "F 0.260 1.732 3.276", "O 2.128 2.705 -1.445", "O 3.333 2.676 2.209", "O 4.453 3.409 -0.179", "H -2.108 2.310 0.967", "H 1.878 2.168 1.494", "H -0.149 -1.291 3.494", "H -2.867 -2.930 2.634", "H -3.622 -0.677 2.350", "H -4.661 -2.838 -0.417", "H -2.159 -4.089 -2.689", "H -1.676 -4.930 -0.499", "H 1.344 -3.576 -2.047", "H 1.275 -3.510 1.511", "H 2.359 -1.504 0.788", "H -0.268 -0.800 -3.885", "H 1.584 -0.046 -2.604", "H -1.201 2.054 -1.939", "H -3.602 -0.413 -3.019", "H -4.364 0.675 -1.046", "H 1.666 2.352 -0.645", "H 2.201 1.945 -2.043", "H 3.822 2.983 1.404", "H 3.220 3.467 2.757", "H 5.175 2.824 -0.454", "H 3.674 3.138 -0.728"], "intermediate 2": ["O -1.050 -2.344 -0.471", "Si -0.099 -2.680 0.815", "O -1.001 -3.032 2.125", "Si 1.617 -1.145 1.216", "Si 0.818 0.897 2.075", "Si 0.721 2.663 0.539", "Si 2.853 2.807 -0.427", "Si 3.140 0.968 -1.850", "Si 3.121 -1.020 -0.597", "Si 1.375 0.915 -3.394", "Si -0.582 0.285 -2.254", "Si -0.938 2.294 -1.081", "F 0.617 -4.111 0.496", "O -2.621 -1.221 3.187", "O -3.786 -2.142 -0.511", "O -3.744 0.087 1.083", "H -0.824 -1.538 -1.060", "H -1.604 -2.335 2.519", "H 2.378 -1.783 2.335", "H 1.747 1.278 3.179", "H -0.514 0.667 2.700", "H 0.458 3.904 1.332", "H 3.902 2.849 0.633", "H 2.981 4.066 -1.216", "H 4.483 1.053 -2.503", "H 4.481 -1.241 -0.021", "H 2.853 -2.176 -1.499", "H 1.764 -0.094 -4.430", "H 1.392 2.228 -4.120", "H -1.592 0.511 -3.368", "H -1.037 3.568 -1.866", "H -2.220 2.250 -0.301", "H -3.005 -0.677 2.450", "H -2.094 -0.598 3.709", "H -2.818 -2.328 -0.488", "H -4.197 -2.880 -0.035", "H -3.798 -0.679 0.458", "H -3.178 0.739 0.640"], "saddle 3": ["O 0.715 3.468 0.516", "Si 0.448 2.244 1.579", "O 1.605 1.131 1.611", "Si -1.731 1.399 1.371", "Si -2.087 -0.562 2.626", "Si -1.968 -2.606 1.470", "Si -3.101 -2.426 -0.575", "Si -2.019 -0.820 -1.898", "Si -2.417 1.249 -0.872", "Si 0.264 -1.321 -2.123", "Si 1.369 -1.476 -0.048", "Si 0.246 -3.243 1.025", "F 0.461 3.042 3.010", "O 4.079 1.673 0.748", "O 3.583 1.359 -1.904", "O 1.267 2.784 -2.012", "H 0.908 3.217 -0.430", "H 1.458 0.056 0.932", "H -2.613 2.442 1.982", "H -1.128 -0.579 3.768", "H -3.453 -0.464 3.220", "H -2.655 -3.624 2.322", "H -4.526 -2.037 -0.366", "H -3.100 -3.751 -1.259", "H -2.671 -0.776 -3.243", "H -1.776 2.350 -1.647", "H -3.888 1.496 -0.911", "H 0.859 -0.247 -2.977", "H 0.334 -2.569 -2.944", "H 2.704 -2.077 -0.432", "H 0.185 -4.529 0.264", "H 0.890 -3.576 2.332", "H 4.669 1.018 1.150", "H 3.177 1.483 1.129", "H 3.432 0.418 -2.079", "H 3.817 1.410 -0.941", "H 2.088 2.227 -2.012", "H 0.574 2.216 -2.381"], "the products' complex": ["O 1.303 -0.629 2.692", "Si 0.964 0.841 2.219", "O 1.943 1.473 1.055", "Si -1.264 1.276 1.590", "Si -1.242 3.009 0.008", "Si -0.878 2.229 -2.174", "Si -2.783 0.962 -2.700", "Si -2.777 -0.999 -1.412", "Si -2.580 -0.553 0.894", "Si -0.975 -2.298 -2.160", "Si 0.961 -1.177 -1.475", "Si 1.058 0.935 -2.494", "F 1.155 1.892 3.482", "O -0.406 -2.039 4.139", "O 4.119 0.046 0.289", "O 3.233 -2.077 1.710", "H 2.730 0.956 0.741", "H 0.855 -1.036 -0.003", "H -1.983 1.798 2.793", "H -2.554 3.719 -0.016", "H -0.208 4.011 0.388", "H -0.798 3.400 -3.097", "H -2.806 0.595 -4.145", "H -4.002 1.771 -2.419", "H -4.055 -1.742 -1.618", "H -3.963 -0.295 1.390", "H -2.110 -1.797 1.570", "H -1.020 -2.435 -3.643", "H -1.027 -3.664 -1.569", "H 2.200 -1.943 -1.782", "H 2.270 1.685 -2.064", "H 1.180 0.706 -3.964", "H 3.814 -2.315 2.447", "H 0.225 -1.497 3.577", "H 4.164 -0.174 -0.653", "H 3.890 -0.804 0.751", "H 2.483 -1.536 2.122", "H -1.116 -2.293 3.532"]}, "run_times": ["search by a learned potential (OrbMol-v2) plus a model of solvation (38 atoms): 1,086 s on 32 vCPUs (AMD EPYC).", "convergence of saddles, with the descents to their ends, by B3LYP-D4 in C-PCM water, in PySCF, 3 runs (38 atoms): 1,568 to 2,592 s each on 32 vCPUs (AMD EPYC, Intel Xeon).", "relaxation of the lowest candidates by B3LYP-D4 in C-PCM water, in PySCF, 5 runs (38 atoms): 284 to 1,417 s each on 32 vCPUs (AMD EPYC, Intel Xeon).", "vibrations by B3LYP-D4 in C-PCM water, in PySCF, 16 runs (28 to 38 atoms): 949 to 1,853 s each on 32 vCPUs (AMD EPYC, Intel Xeon).", "search by a learned potential (OrbMol-v2) plus a model of solvation, 3 runs (10 to 30 atoms): 92 to 809 s each on 16 vCPUs (AMD EPYC, Intel Xeon).", "relaxation of the lowest candidates by B3LYP-D4 in C-PCM water, in PySCF, 2 runs (28 to 30 atoms): 405 to 910 s each on 16 vCPUs (AMD EPYC).", "relaxation of the lowest candidates by B3LYP-D4 in C-PCM water, in PySCF, 2 runs (2 to 10 atoms): 12 to 149 s each on 4 vCPUs (AMD EPYC, Intel Xeon).", "vibrations by B3LYP-D4 in C-PCM water, in PySCF, 2 runs (2 to 10 atoms): 7 to 75 s each on 4 vCPUs (AMD EPYC, Intel Xeon).", "search by a learned potential (OrbMol-v2) plus a model of solvation (2 atoms): 11 s on 4 vCPUs (AMD EPYC).", "def2-TZVPD single points in PySCF, in four functionals in SMD water, and in ωB97M-V also in C-PCM and a vacuum, 7 runs (38 atoms): 942 to 1,322 s each on 16 vCPUs (AMD EPYC, Intel Xeon).", "def2-TZVPD single points in PySCF, in four functionals in SMD water, and in ωB97M-V also in C-PCM and a vacuum, 2 runs (28 to 30 atoms): 810 to 991 s each on 8 vCPUs (AMD EPYC, Intel Xeon).", "def2-TZVPD single points in PySCF, in four functionals in SMD water, and in ωB97M-V also in C-PCM and a vacuum, 2 runs (2 to 10 atoms): 11 to 136 s each on 4 vCPUs (AMD EPYC, Intel Xeon)."]}